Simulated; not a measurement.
{"material": "amorphous SiO₂/largely crystalline HfO₂ with an oxide layer of 75% Ge and 25% Ta", "family": "dipole layers between amorphous silica and largely crystalline hafnia", "design": {"dopant": "Ta", "codopant": "Ge", "share": 75}, "added_cations_1e14_per_cm2": {"Ge": 5.44, "Ta": 1.81}, "method": "Learned potentials made this structure. NEP89 quenched the two films, and PET-MAD relaxed them, and then, with every mass set to 25 u, melted the middle of the stack at 5000 K, held it at 3200 K for 4.5 ps, cooled it to 1400 K in 9 ps and then to 100 K, and relaxed it. r²SCAN at 500 eV (PAW, Γ point, dipole correction) then relaxed it for up to 12 steps, towards 0.12 eV/Å. Atoms tagged 0 stayed where the potentials put them, and those tagged 2 moved as one body. The undoped stacks' and crystalline oxides' values were calculated beforehand in the DFT code, with the same PAW files. A threshold shift is the vacuum step of a blank, which is the same stack with a layer of HfO₂, less this stack's.", "check_against_measurements": "This method missed its check: for six elements, differences between mean shifts were 0.32 V off, where 0.25 was allowed and predicting no change gives 0.44. That supports a large change's direction, and not its size. The other quantities are unchecked. No measured shift was compared for Ge.", "limits": "There is no silicon channel, gate metal or fixed charge, and the layer was put at the interface by hand. The potentials have no explicit long-range electrostatics. PET-MAD's energies favour large dipoles more than r²SCAN's do, so it probably exaggerates differences between layers. The slab's free faces can set its gap. The melt's height is fixed by an assumed volume for each oxide, which the added thickness mostly repeats.", "note": "This is one small glass. Its step scatters from glass to glass by 0.6 to 1.2 V, depending on the layer, so only the mean of many is a prediction. A state's shares are as the DFT code divides it among the atoms, and another division would give other shares.", "zero_of_the_shifts": "The blank only adds HfO₂ to HfO₂, which should shift nothing, yet its vacuum step lies 0.26 ± 0.05 V from that of the stack with no layer, for an unknown cause. So the zero of these shifts is unsure by about that much, and those from the blank were mostly more negative than the measured ones. This layer's mean shift is negative from the blank and positive from the stack with no layer, so the calculation doesn't show which way it moves a threshold.", "threshold_shift_of_all_cells_V": {"mean": -0.209, "standard_error": 0.072, "cells": 126, "mean_from_the_stack_with_no_layer": 0.06}, "r2SCAN": {"vacuum_step_hafnia_less_silica_eV": -1.444, "slab_gap_eV": 3.995, "highest_filled_state_shares": {"O": 0.96, "Si": 0.01, "Hf": 0.02, "Ta": 0.0, "Ge": 0.02}, "lowest_empty_state_shares": {"O": 0.37, "Si": 0.0, "Hf": 0.14, "Ta": 0.44, "Ge": 0.04}, "threshold_shift_V": -0.378, "largest_force_left_eV_per_angstrom": 0.071, "dopants": {"Ge": {"effective_coordination_number": 4.28, "oxygen_bond_angstrom": 1.77, "share_of_its_oxygens_on_Si": 0.42, "share_of_its_oxygens_on_Hf": 0.54}, "Ta": {"effective_coordination_number": 4.64, "oxygen_bond_angstrom": 1.926, "share_of_its_oxygens_on_Si": 0.27, "share_of_its_oxygens_on_Hf": 0.73}}, "Si_O_Si_bridges": 40, "oxygens_on_one_Si": 16, "O_O_bonds": 0}, "structure_from_the_learned_potentials": {"cell_angstrom": [10.5, 10.5, 29.0], "elements": "O O Si O O O O O O Si Si Si Si O O Si O Si O O O Si Si O O Si O O Si O O O O Si O Si Si O O Si O O O O O O O O Si O O O Si O O O O Si Si Si Si O Si Si O O O O O Si O O Hf O O Hf O Hf Hf O O O Hf Hf O O Hf O Hf O Hf O O O Hf O Hf O O O O O Hf O O O O O O O O O O O O O O O O Hf O O Hf Hf O O O Hf O O Hf Hf O O O Hf O O Hf Hf O Hf Hf Hf O Ta O O O Ge O O O O Ge O O O O O O Ge Ta O O O Ge Ge Ge", "tags": "1100100101001000111011101110101010011110011010010110010101100001001110102121212121212111222222121111122122221112111121111112112222112222122121221111111111111111111111111", "positions_angstrom": [[0.126, 6.59, 13.324], [4.496, 8.32, 9.723], [0.344, 5.976, 6.0], [9.718, 9.804, 5.189], [1.16, 2.455, 10.282], [4.152, 6.838, 7.687], [7.251, 0.693, 5.073], [7.0, 5.882, 11.415], [0.529, 8.757, 7.308], [8.273, 0.961, 12.589], [0.458, 9.596, 8.68], [3.5, 6.407, 6.26], [7.331, 6.167, 12.981], [6.832, 5.11, 6.55], [0.654, 3.058, 7.732], [5.507, 4.121, 6.419], [7.088, 10.304, 9.533], [8.223, 9.441, 10.318], [7.867, 5.596, 8.924], [6.113, 8.684, 7.693], [3.006, 2.017, 8.464], [4.29, 2.862, 9.032], [8.108, 6.326, 10.333], [4.323, 5.068, 5.803], [3.054, 10.383, 11.231], [1.962, 9.172, 11.115], [4.52, 6.138, 11.354], [5.189, 3.599, 7.927], [1.382, 2.022, 8.726], [5.562, 2.706, 5.547], [8.496, 5.074, 13.295], [8.28, 10.356, 7.276], [7.405, 2.056, 11.747], [6.818, 10.139, 7.96], [4.544, 0.043, 5.157], [3.642, 4.592, 16.294], [4.097, 4.598, 11.385], [5.009, 8.688, 12.249], [9.656, 9.527, 9.609], [5.759, 1.071, 5.71], [3.595, 9.379, 7.307], [6.023, 6.008, 13.878], [5.238, 1.974, 10.027], [9.48, 6.137, 6.93], [2.726, 4.359, 12.209], [8.721, 3.647, 7.28], [3.735, 7.748, 5.298], [1.645, 9.008, 9.562], [0.486, 8.895, 5.673], [9.563, 5.943, 10.968], [7.84, 7.9, 10.164], [1.92, 6.02, 6.478], [4.563, 8.34, 8.111], [0.104, 3.968, 12.411], [1.916, 9.595, 5.229], [3.705, 4.1, 9.896], [0.292, 7.362, 5.104], [4.228, 7.695, 11.197], [5.787, 2.178, 11.554], [8.717, 0.44, 5.805], [3.476, 9.358, 5.679], [0.119, 4.393, 5.522], [10.071, 3.192, 6.516], [9.885, 5.389, 12.489], [9.642, 1.796, 5.803], [0.574, 0.648, 8.304], [2.652, 7.798, 11.581], [2.215, 3.888, 16.158], [5.281, 3.658, 11.988], [8.234, 5.179, 7.417], [8.228, 10.05, 11.804], [5.866, 0.78, 7.306], [6.585, 5.89, 22.4], [8.855, 0.306, 18.134], [4.836, 7.003, 22.109], [7.775, 7.616, 17.126], [6.583, 4.517, 23.872], [4.833, 4.558, 19.679], [1.337, 3.226, 23.5], [8.777, 6.368, 18.408], [3.086, 4.517, 23.871], [6.589, 0.359, 20.278], [8.336, 8.476, 23.496], [1.502, 2.194, 16.922], [1.338, 9.731, 21.914], [1.045, 0.169, 17.883], [8.311, 4.92, 19.759], [4.849, 10.291, 17.814], [3.084, 5.89, 22.398], [3.085, 9.767, 23.872], [10.086, 0.643, 22.396], [10.086, 4.519, 23.873], [3.086, 2.076, 23.927], [6.586, 7.326, 23.925], [8.681, 2.303, 18.08], [1.337, 4.481, 21.916], [1.228, 9.99, 19.774], [10.118, 8.268, 17.407], [4.344, 7.774, 19.346], [3.041, 5.42, 20.217], [7.046, 8.64, 18.872], [8.334, 4.481, 21.917], [8.336, 3.226, 23.5], [2.958, 8.182, 16.921], [10.086, 2.078, 23.924], [3.085, 7.326, 23.923], [4.836, 1.755, 22.11], [10.086, 7.329, 23.924], [1.641, 8.025, 19.334], [0.866, 0.7, 15.379], [6.46, 5.619, 20.271], [8.334, 9.731, 21.912], [1.159, 5.894, 18.288], [10.102, 0.55, 20.354], [3.145, 0.055, 20.181], [9.985, 2.424, 16.705], [8.335, 7.006, 22.109], [1.832, 2.866, 18.763], [10.225, 9.216, 14.563], [8.347, 9.809, 19.822], [7.952, 9.507, 16.112], [5.021, 8.489, 15.071], [5.047, 1.905, 17.249], [6.585, 0.64, 22.4], [3.869, 5.283, 17.851], [4.764, 2.744, 19.044], [10.085, 9.769, 23.866], [1.337, 8.476, 23.496], [4.835, 9.728, 21.915], [1.337, 1.758, 22.109], [3.806, 9.806, 15.944], [1.16, 4.376, 19.749], [4.837, 4.479, 21.914], [6.586, 2.076, 23.926], [6.586, 9.767, 23.871], [4.836, 8.474, 23.498], [8.77, 6.93, 15.558], [8.335, 1.757, 22.109], [3.085, 0.64, 22.4], [10.078, 10.032, 16.59], [1.335, 7.006, 22.108], [5.013, 9.676, 19.668], [10.085, 5.891, 22.4], [4.837, 3.225, 23.498], [2.982, 10.092, 13.982], [0.869, 0.354, 13.508], [7.084, 1.686, 16.801], [10.194, 5.852, 20.323], [8.046, 7.647, 13.102], [7.036, 0.39, 15.564], [6.137, 6.647, 16.719], [7.768, 0.881, 14.106], [5.188, 1.053, 12.57], [9.766, 3.461, 19.45], [9.482, 7.653, 14.158], [4.86, 3.561, 16.197], [5.336, 0.55, 15.377], [3.751, 5.883, 15.327], [0.758, 9.529, 12.115], [9.855, 1.26, 12.835], [3.238, 1.255, 16.543], [10.416, 7.174, 18.892], [2.978, 7.036, 18.355], [9.89, 8.512, 19.963], [1.888, 1.817, 12.91], [7.305, 3.702, 18.595], [5.247, 6.786, 15.218], [1.51, 3.163, 11.85], [4.134, 10.192, 12.603]]}, "structure_after_r2SCAN": {"cell_angstrom": [10.5, 10.5, 29.0], "elements": "O O Si O O O O O O Si Si Si Si O O Si O Si O O O Si Si O O Si O O Si O O O O Si O Si Si O O Si O O O O O O O O Si O O O Si O O O O Si Si Si Si O Si Si O O O O O Si O O Hf O O Hf O Hf Hf O O O Hf Hf O O Hf O Hf O Hf O O O Hf O Hf O O O O O Hf O O O O O O O O O O O O O O O O Hf O O Hf Hf O O O Hf O O Hf Hf O O O Hf O O Hf Hf O Hf Hf Hf O Ta O O O Ge O O O O Ge O O O O O O Ge Ta O O O Ge Ge Ge", "tags": "1100100101001000111011101110101010011110011010010110010101100001001110102121212121212111222222121111122122221112111121111112112222112222122121221111111111111111111111111", "positions_angstrom": [[0.019, 6.469, 13.427], [4.481, 8.291, 9.735], [0.344, 5.976, 6.0], [9.718, 9.804, 5.189], [1.136, 2.417, 10.292], [4.152, 6.838, 7.687], [7.251, 0.693, 5.073], [6.924, 5.907, 11.42], [0.529, 8.757, 7.308], [8.164, 0.855, 12.644], [0.458, 9.596, 8.68], [3.5, 6.407, 6.26], [7.22, 6.131, 13.005], [6.832, 5.11, 6.55], [0.654, 3.058, 7.732], [5.507, 4.121, 6.419], [7.08, 10.28, 9.536], [8.218, 9.413, 10.31], [7.87, 5.566, 8.935], [6.113, 8.684, 7.693], [2.997, 2.011, 8.457], [4.284, 2.85, 9.028], [8.074, 6.291, 10.354], [4.323, 5.068, 5.803], [2.96, 10.342, 11.295], [1.875, 9.13, 11.16], [4.43, 6.094, 11.384], [5.189, 3.599, 7.927], [1.377, 2.018, 8.727], [5.562, 2.706, 5.547], [8.36, 5.0, 13.304], [8.28, 10.356, 7.276], [7.33, 1.964, 11.789], [6.818, 10.139, 7.96], [4.544, 0.043, 5.157], [3.464, 4.535, 16.394], [4.04, 4.545, 11.404], [4.904, 8.641, 12.3], [9.643, 9.543, 9.597], [5.759, 1.071, 5.71], [3.595, 9.379, 7.307], [5.89, 5.987, 13.883], [5.209, 1.945, 10.032], [9.48, 6.137, 6.93], [2.674, 4.247, 12.225], [8.721, 3.647, 7.28], [3.735, 7.748, 5.298], [1.607, 8.998, 9.594], [0.486, 8.895, 5.673], [9.496, 5.871, 11.032], [7.873, 7.866, 10.15], [1.92, 6.02, 6.478], [4.563, 8.34, 8.111], [0.02, 3.884, 12.451], [1.916, 9.595, 5.229], [3.684, 4.071, 9.902], [0.292, 7.362, 5.104], [4.162, 7.656, 11.203], [5.718, 2.126, 11.576], [8.717, 0.44, 5.805], [3.476, 9.358, 5.679], [0.119, 4.393, 5.522], [10.071, 3.192, 6.516], [9.783, 5.298, 12.55], [9.642, 1.796, 5.803], [0.574, 0.648, 8.304], [2.579, 7.748, 11.568], [2.035, 3.828, 16.264], [5.24, 3.619, 12.004], [8.234, 5.179, 7.417], [8.198, 9.974, 11.814], [5.866, 0.78, 7.306], [6.269, 5.763, 22.535], [8.633, 0.22, 18.258], [4.52, 6.876, 22.244], [7.612, 7.524, 17.186], [6.267, 4.39, 24.007], [4.528, 4.456, 19.81], [1.021, 3.099, 23.635], [8.543, 6.252, 18.502], [2.771, 4.39, 24.006], [6.276, 0.219, 20.404], [8.02, 8.349, 23.631], [1.344, 2.123, 17.022], [1.022, 9.604, 22.049], [0.844, 0.094, 18.024], [8.027, 4.808, 19.849], [4.603, 10.222, 17.937], [2.768, 5.763, 22.533], [2.769, 9.64, 24.007], [9.77, 0.516, 22.531], [9.77, 4.392, 24.008], [2.77, 1.949, 24.062], [6.27, 7.199, 24.06], [8.498, 2.21, 18.143], [1.021, 4.354, 22.052], [0.898, 9.887, 19.91], [9.897, 8.211, 17.549], [4.071, 7.722, 19.464], [2.749, 5.326, 20.347], [6.88, 8.522, 18.893], [8.018, 4.354, 22.052], [8.02, 3.099, 23.635], [2.707, 8.117, 17.03], [9.77, 1.951, 24.059], [2.769, 7.198, 24.058], [4.52, 1.628, 22.245], [9.77, 7.202, 24.059], [1.378, 7.943, 19.471], [0.792, 0.566, 15.495], [6.169, 5.471, 20.39], [8.018, 9.604, 22.047], [0.9, 5.819, 18.416], [9.792, 0.457, 20.487], [2.825, -0.018, 20.325], [9.817, 2.23, 16.77], [8.019, 6.878, 22.244], [1.604, 2.821, 18.869], [10.129, 9.11, 14.667], [8.046, 9.714, 19.924], [7.793, 9.434, 16.181], [4.824, 8.396, 15.214], [4.897, 1.839, 17.349], [6.269, 0.513, 22.535], [3.634, 5.24, 17.953], [4.54, 2.656, 19.147], [9.769, 9.642, 24.001], [1.021, 8.349, 23.631], [4.519, 9.601, 22.05], [1.021, 1.63, 22.244], [3.602, 9.734, 16.044], [0.885, 4.296, 19.871], [4.521, 4.352, 22.05], [6.27, 1.949, 24.061], [6.27, 9.64, 24.006], [4.52, 8.347, 23.634], [8.679, 6.833, 15.658], [8.019, 1.63, 22.244], [2.769, 0.513, 22.536], [9.908, 9.966, 16.7], [1.019, 6.879, 22.243], [4.637, 9.641, 19.806], [9.769, 5.764, 22.536], [4.521, 3.098, 23.633], [2.878, 10.04, 14.04], [0.767, 0.254, 13.606], [6.926, 1.604, 16.837], [9.898, 5.754, 20.456], [7.959, 7.588, 13.198], [6.86, 0.298, 15.612], [6.018, 6.506, 16.733], [7.539, 0.728, 14.114], [5.07, 1.024, 12.59], [9.519, 3.375, 19.546], [9.388, 7.547, 14.259], [4.683, 3.501, 16.335], [5.153, 0.45, 15.486], [3.611, 5.781, 15.378], [0.676, 9.451, 12.183], [9.724, 1.16, 13.001], [3.08, 1.212, 16.647], [10.148, 7.084, 19.024], [2.707, 6.975, 18.463], [9.615, 8.427, 20.097], [1.751, 1.73, 12.961], [7.092, 3.59, 18.646], [5.102, 6.691, 15.259], [1.429, 3.08, 11.888], [4.037, 10.146, 12.664]]}, "run_times": ["melt and quench of 2 cells with the learned potential PET-MAD, 64 runs (169 atoms): 2,138 to 6,758 s each on 4 vCPUs (AMD EPYC, Intel Xeon).", "r²SCAN relaxation, 127 runs (169 atoms): 109 to 902 s each on 16 vCPUs (AMD EPYC, Intel Xeon).", "HSE06 single point, 4 runs (169 atoms): 449 to 876 s each on 16 vCPUs (AMD EPYC, Intel Xeon)."]}